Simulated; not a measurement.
{"material": "amorphous SiO₂/largely crystalline HfO₂ with an oxide layer of 50% Mg and 50% Nb", "family": "dipole layers between amorphous silica and largely crystalline hafnia", "design": {"dopant": "Nb", "codopant": "Mg", "share": 50}, "added_cations_1e14_per_cm2": {"Mg": 3.63, "Nb": 3.63}, "method": "Learned potentials made this structure. NEP89 quenched the two films, and PET-MAD relaxed them, and then, with every mass set to 25 u, melted the middle of the stack at 5000 K, held it at 3200 K for 4.5 ps, cooled it to 1400 K in 9 ps and then to 100 K, and relaxed it. r²SCAN at 500 eV (PAW, Γ point, dipole correction) then relaxed it for up to 12 steps, towards 0.12 eV/Å. Atoms tagged 0 stayed where the potentials put them, and those tagged 2 moved as one body. The undoped stacks' and crystalline oxides' values were calculated beforehand in the DFT code, with the same PAW files. A threshold shift is the vacuum step of a blank, which is the same stack with a layer of HfO₂, less this stack's.", "check_against_measurements": "This method missed its check: for six elements, differences between mean shifts were 0.32 V off, where 0.25 was allowed and predicting no change gives 0.44. That supports a large change's direction, and not its size. The other quantities are unchecked. No measured shift was compared for Nb.", "limits": "There is no silicon channel, gate metal or fixed charge, and the layer was put at the interface by hand. The potentials have no explicit long-range electrostatics. PET-MAD's energies favour large dipoles more than r²SCAN's do, so it probably exaggerates differences between layers. The slab's free faces can set its gap. The melt's height is fixed by an assumed volume for each oxide, which the added thickness mostly repeats.", "note": "This is one small glass. Its step scatters from glass to glass by 0.6 to 1.2 V, depending on the layer, so only the mean of many is a prediction. A state's shares are as the DFT code divides it among the atoms, and another division would give other shares.", "zero_of_the_shifts": "The blank only adds HfO₂ to HfO₂, which should shift nothing, yet its vacuum step lies 0.26 ± 0.05 V from that of the stack with no layer, for an unknown cause. So the zero of these shifts is unsure by about that much, and those from the blank were mostly more negative than the measured ones. This layer's mean shift is negative from the blank and positive from the stack with no layer, so the calculation doesn't show which way it moves a threshold.", "threshold_shift_of_all_cells_V": {"mean": -0.062, "standard_error": 0.082, "cells": 128, "mean_from_the_stack_with_no_layer": 0.203}, "r2SCAN": {"vacuum_step_hafnia_less_silica_eV": -1.025, "slab_gap_eV": 3.422, "highest_filled_state_shares": {"O": 0.95, "Si": 0.03, "Hf": 0.0, "Nb": 0.0, "Mg": 0.02}, "lowest_empty_state_shares": {"O": 0.32, "Si": 0.01, "Hf": 0.04, "Nb": 0.63, "Mg": 0.01}, "threshold_shift_V": -0.468, "largest_force_left_eV_per_angstrom": 0.084, "dopants": {"Mg": {"effective_coordination_number": 4.55, "oxygen_bond_angstrom": 2.017, "share_of_its_oxygens_on_Si": 0.5, "share_of_its_oxygens_on_Hf": 0.31}, "Nb": {"effective_coordination_number": 4.18, "oxygen_bond_angstrom": 1.888, "share_of_its_oxygens_on_Si": 0.39, "share_of_its_oxygens_on_Hf": 0.39}}, "Si_O_Si_bridges": 41, "oxygens_on_one_Si": 14, "O_O_bonds": 0}, "HSE06_on_that_structure": {"vacuum_step_hafnia_less_silica_eV": -1.133, "slab_gap_eV": 4.579}, "structure_from_the_learned_potentials": {"cell_angstrom": [10.5, 10.5, 29.0], "elements": "O Si Si O O Si Si O O Si O O Si O O O O O Si O O O O O O O O O Si O O Si O O O Si Si O O O Si O O O Si O O Si O O Si Si Si O Si O O O O Si O O Si Si Si O Si Si O O O O Hf Hf O Hf Hf O O O Hf Hf O O O O O O O O O O Hf O O O Hf Hf Hf O O O O O O Hf O Hf O O O O O O O O O Hf Hf Hf O O O Hf O O O Hf O O Hf Hf Hf O O Hf O O Hf O O Hf O Hf Nb O O Mg O O O Mg O Nb Mg O O Mg Nb Nb O O O O O O", "tags": "1000101111101001001100001010101011101111000010000101110001101010001001101211121122121222121222211212211122211212112222212111111212112122221111221111111111111111111111", "positions_angstrom": [[0.025, 10.342, 10.255], [2.773, 7.508, 6.133], [5.548, 6.995, 6.937], [3.584, 1.217, 7.878], [1.049, 3.72, 10.79], [3.217, 6.475, 8.643], [10.39, 4.818, 10.597], [2.368, 1.382, 10.404], [4.756, 0.473, 10.207], [2.512, 5.76, 15.169], [8.464, 2.458, 9.21], [2.497, 7.604, 7.732], [4.793, 0.46, 11.893], [8.548, 8.969, 5.975], [0.393, 4.509, 6.711], [1.12, 8.546, 11.9], [6.854, 7.806, 7.449], [10.115, 5.268, 9.074], [3.696, 1.424, 9.467], [3.765, 10.01, 12.593], [9.142, 8.653, 8.545], [6.147, 5.694, 6.175], [2.276, 0.732, 5.745], [8.913, 0.657, 7.512], [0.413, 6.14, 11.367], [10.33, 0.14, 5.368], [0.337, 0.227, 13.108], [8.212, 4.478, 7.419], [0.037, 9.83, 11.834], [4.796, 1.503, 5.595], [8.992, 4.219, 11.174], [2.027, 4.667, 6.665], [2.784, 6.772, 10.227], [6.357, 0.021, 12.193], [4.044, 3.035, 9.775], [0.05, 9.358, 8.965], [5.393, 3.94, 9.646], [4.463, 2.026, 12.319], [1.257, 4.627, 18.042], [4.527, 7.04, 12.623], [6.69, 4.342, 6.876], [7.545, 0.778, 5.251], [4.416, 7.71, 5.98], [2.776, 3.269, 6.255], [7.757, 0.189, 11.428], [5.593, 3.934, 8.018], [2.401, 5.958, 5.697], [9.656, 5.201, 7.527], [9.346, 6.672, 6.916], [8.316, 1.709, 11.742], [8.824, 0.057, 5.98], [0.396, 4.771, 16.63], [1.318, 7.348, 10.781], [0.747, 8.001, 9.463], [1.202, 10.078, 6.073], [2.55, 5.073, 8.153], [4.798, 6.534, 8.297], [7.099, 7.569, 15.287], [5.187, 5.365, 10.4], [6.364, 1.635, 6.008], [6.54, 3.272, 10.555], [6.475, 1.238, 7.591], [8.113, 2.95, 10.722], [3.366, 1.736, 6.362], [7.773, 1.135, 8.574], [0.888, 9.844, 7.663], [4.729, 5.615, 11.94], [8.456, 7.984, 7.241], [6.737, 3.186, 5.763], [3.517, 4.515, 12.146], [7.538, 0.113, 9.809], [1.851, 8.677, 5.479], [4.689, 2.849, 19.706], [4.538, 2.052, 23.323], [1.489, 9.386, 17.72], [5.708, 8.86, 16.381], [2.609, 0.624, 18.191], [2.787, 0.904, 23.747], [0.294, 0.974, 15.77], [9.976, 9.975, 20.191], [2.785, 9.969, 22.219], [6.29, 9.968, 22.218], [4.417, 4.174, 18.106], [4.537, 3.305, 21.741], [1.915, 6.979, 14.306], [6.29, 8.595, 23.688], [9.788, 8.594, 23.699], [8.048, 8.557, 21.736], [2.573, 6.542, 16.664], [2.785, 6.156, 23.748], [7.449, 9.134, 17.424], [4.538, 0.58, 21.932], [9.785, 4.714, 22.224], [8.037, 5.833, 21.928], [6.288, 0.903, 23.746], [10.298, 6.272, 16.48], [8.177, 9.634, 19.256], [4.537, 7.302, 23.32], [4.444, 8.505, 19.568], [1.029, 8.556, 21.736], [8.04, 3.307, 21.739], [2.75, 9.829, 19.968], [6.308, 4.391, 20.051], [5.374, 2.869, 15.258], [1.036, 0.584, 21.93], [2.784, 4.716, 22.226], [4.536, 5.83, 21.933], [1.131, 3.23, 19.6], [8.598, 1.045, 18.586], [6.289, 3.344, 23.694], [2.83, 1.968, 19.738], [8.039, 0.583, 21.928], [9.903, 8.75, 15.509], [2.28, 9.491, 14.892], [1.036, 3.305, 21.744], [2.783, 8.596, 23.688], [6.287, 6.155, 23.746], [8.039, 2.05, 23.321], [6.287, 4.717, 22.223], [6.35, 5.071, 18.04], [4.538, 8.555, 21.736], [9.785, 3.607, 16.583], [4.319, 9.384, 17.756], [7.883, 2.775, 19.679], [6.115, 5.303, 15.996], [0.831, 1.697, 18.27], [9.743, 3.782, 19.975], [8.039, 7.302, 23.319], [2.74, 4.528, 20.125], [9.783, 3.342, 23.697], [8.701, 7.545, 16.754], [1.3, 8.268, 15.908], [1.034, 7.304, 23.32], [8.28, 1.082, 15.723], [9.784, 6.151, 23.748], [9.788, 9.964, 22.221], [9.787, 0.899, 23.749], [1.035, 5.831, 21.932], [3.109, 5.709, 18.48], [7.753, 6.377, 17.983], [6.273, 1.76, 20.168], [0.911, 8.658, 19.525], [2.787, 3.345, 23.699], [1.036, 2.05, 23.326], [5.679, 6.31, 14.576], [1.458, 4.541, 15.415], [7.374, 3.38, 17.885], [9.493, 10.445, 14.562], [6.268, 9.406, 19.995], [2.493, 7.316, 19.53], [5.641, 0.004, 15.404], [1.806, 0.808, 14.413], [8.862, 9.622, 12.032], [4.849, 1.494, 16.22], [4.641, 3.516, 13.634], [3.002, 1.284, 16.146], [3.914, 5.164, 14.704], [3.264, 8.407, 13.492], [9.523, 1.732, 16.846], [2.535, 2.873, 11.646], [5.902, 5.044, 13.017], [2.009, 2.429, 13.272], [9.626, 8.208, 18.539], [4.557, 7.743, 15.152], [4.687, 1.461, 18.103], [4.932, 6.767, 18.634]]}, "structure_after_r2SCAN": {"cell_angstrom": [10.5, 10.5, 29.0], "elements": "O Si Si O O Si Si O O Si O O Si O O O O O Si O O O O O O O O O Si O O Si O O O Si Si O O O Si O O O Si O O Si O O Si Si Si O Si O O O O Si O O Si Si Si O Si Si O O O O Hf Hf O Hf Hf O O O Hf Hf O O O O O O O O O O Hf O O O Hf Hf Hf O O O O O O Hf O Hf O O O O O O O O O Hf Hf Hf O O O Hf O O O Hf O O Hf Hf Hf O O Hf O O Hf O O Hf O Hf Nb O O Mg O O O Mg O Nb Mg O O Mg Nb Nb O O O O O O", "tags": "1000101111101001001100001010101011101111000010000101110001101010001001101211121122121222121222211212211122211212112222212111111212112122221111221111111111111111111111", "positions_angstrom": [[0.013, 10.328, 10.26], [2.773, 7.508, 6.133], [5.548, 6.995, 6.937], [3.584, 1.217, 7.878], [0.988, 3.639, 10.783], [3.217, 6.475, 8.643], [10.366, 4.771, 10.588], [2.332, 1.298, 10.363], [4.705, 0.347, 10.178], [2.464, 5.536, 15.118], [8.477, 2.441, 9.222], [2.497, 7.604, 7.732], [4.745, 0.318, 11.862], [8.548, 8.969, 5.975], [0.393, 4.509, 6.711], [1.057, 8.484, 11.891], [6.854, 7.806, 7.449], [10.115, 5.268, 9.074], [3.681, 1.353, 9.465], [3.746, 9.831, 12.554], [9.142, 8.653, 8.545], [6.147, 5.694, 6.175], [2.276, 0.732, 5.745], [8.913, 0.657, 7.512], [0.4, 6.09, 11.349], [10.33, 0.14, 5.368], [0.242, 0.129, 13.112], [8.212, 4.478, 7.419], [-0.022, 9.758, 11.818], [4.796, 1.503, 5.595], [8.957, 4.193, 11.174], [2.027, 4.667, 6.665], [2.764, 6.752, 10.221], [6.32, -0.072, 12.164], [4.039, 2.951, 9.776], [0.05, 9.358, 8.965], [5.368, 3.876, 9.634], [4.398, 1.876, 12.281], [1.197, 4.359, 17.98], [4.497, 6.89, 12.632], [6.69, 4.342, 6.876], [7.545, 0.778, 5.251], [4.416, 7.71, 5.98], [2.776, 3.269, 6.255], [7.714, 0.137, 11.406], [5.593, 3.934, 8.018], [2.401, 5.958, 5.697], [9.656, 5.201, 7.527], [9.346, 6.672, 6.916], [8.27, 1.655, 11.743], [8.824, 0.057, 5.98], [0.346, 4.527, 16.562], [1.288, 7.307, 10.76], [0.739, 7.987, 9.447], [1.202, 10.078, 6.073], [2.55, 5.073, 8.153], [4.798, 6.534, 8.297], [7.043, 7.34, 15.249], [5.133, 5.294, 10.38], [6.364, 1.635, 6.008], [6.517, 3.207, 10.538], [6.475, 1.238, 7.591], [8.093, 2.91, 10.733], [3.366, 1.736, 6.362], [7.773, 1.135, 8.574], [0.888, 9.844, 7.663], [4.684, 5.478, 11.929], [8.456, 7.984, 7.241], [6.737, 3.186, 5.763], [3.469, 4.384, 12.116], [7.509, 0.1, 9.785], [1.851, 8.677, 5.479], [4.607, 2.557, 19.646], [4.466, 1.707, 23.269], [1.422, 9.101, 17.67], [5.635, 8.618, 16.374], [2.538, 0.335, 18.147], [2.715, 0.559, 23.693], [0.193, 0.761, 15.768], [9.918, 9.65, 20.144], [2.713, 9.625, 22.166], [6.218, 9.623, 22.164], [4.367, 3.888, 18.032], [4.466, 2.96, 21.687], [1.882, 6.759, 14.25], [6.218, 8.25, 23.634], [9.716, 8.25, 23.645], [7.977, 8.212, 21.683], [2.522, 6.293, 16.618], [2.713, 5.812, 23.694], [7.382, 8.844, 17.406], [4.466, 0.236, 21.878], [9.713, 4.37, 22.17], [7.965, 5.488, 21.874], [6.217, 0.558, 23.692], [10.263, 6.036, 16.415], [8.111, 9.327, 19.229], [4.465, 6.958, 23.266], [4.363, 8.197, 19.526], [0.957, 8.212, 21.683], [7.968, 2.962, 21.686], [2.67, 9.522, 19.924], [6.246, 4.083, 19.987], [5.314, 2.621, 15.203], [0.965, 0.239, 21.877], [2.712, 4.371, 22.172], [4.464, 5.485, 21.88], [1.058, 2.944, 19.536], [8.528, 0.744, 18.564], [6.217, 3.0, 23.64], [2.752, 1.669, 19.682], [7.968, 0.239, 21.874], [9.829, 8.518, 15.473], [2.164, 9.292, 14.832], [0.964, 2.961, 21.69], [2.711, 8.251, 23.634], [6.215, 5.81, 23.693], [7.968, 1.706, 23.268], [6.215, 4.372, 22.169], [6.312, 4.774, 17.976], [4.466, 8.21, 21.683], [9.724, 3.38, 16.51], [4.241, 9.117, 17.736], [7.807, 2.463, 19.633], [6.069, 5.061, 15.944], [0.744, 1.427, 18.224], [9.671, 3.481, 19.926], [7.967, 6.958, 23.265], [2.698, 4.212, 20.059], [9.711, 2.998, 23.644], [8.643, 7.274, 16.707], [1.226, 8.032, 15.845], [0.962, 6.959, 23.267], [8.184, 0.852, 15.699], [9.712, 5.806, 23.695], [9.716, 9.62, 22.168], [9.715, 0.555, 23.695], [0.963, 5.486, 21.879], [3.057, 5.415, 18.416], [7.726, 6.068, 17.922], [6.191, 1.462, 20.108], [0.849, 8.342, 19.472], [2.715, 3.001, 23.645], [0.964, 1.705, 23.272], [5.635, 6.105, 14.549], [1.415, 4.31, 15.35], [7.352, 3.084, 17.821], [9.424, 10.234, 14.566], [6.195, 9.087, 19.957], [2.433, 7.007, 19.473], [5.547, -0.25, 15.382], [1.706, 0.652, 14.416], [8.806, 9.536, 11.961], [4.768, 1.258, 16.173], [4.616, 3.337, 13.598], [2.922, 1.028, 16.11], [3.874, 4.948, 14.662], [3.24, 8.245, 13.493], [9.412, 1.514, 16.832], [2.469, 2.762, 11.627], [5.865, 4.868, 12.97], [1.96, 2.27, 13.244], [9.569, 7.916, 18.483], [4.493, 7.517, 15.147], [4.614, 1.181, 18.054], [4.884, 6.481, 18.576]]}, "run_times": ["melt and quench of 2 cells with the learned potential PET-MAD, 64 runs (166 atoms): 3,460 to 5,289 s each on 4 vCPUs (AMD EPYC).", "r²SCAN relaxation, 128 runs (166 atoms): 103 to 1,461 s each on 16 vCPUs (AMD EPYC, Intel Xeon).", "HSE06 single point, 4 runs (166 atoms): 423 to 511 s each on 16 vCPUs (AMD EPYC)."]}